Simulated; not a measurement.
{"formula": "KCdSb", "space_group": "P4/nmm", "property": "point defect", "of": {"defect": "Sb on Cd's site"}, "method": {"name": "r²SCAN+rVV10 supercell at one k-point, searched from several starting structures in PBEsol, corrected for its size, and set against HSE06's band edges", "program": "VASP 6.6.1, with our DFT code for the band edges and the permittivity, and pydefect 0.10.1 for the correction", "known_error": "This sort of defect wasn't checked systematically, but donors' levels deeper than 0.1 eV were 0.4 eV from measured ones on average, and anion vacancies' 0.6 eV; formation energies were 0.5 eV off for Schottky and Frenkel pairs, nearly all in halides, and a like calculation of neutral oxygen vacancies was 0.8 eV off; those tests had no host whose gap r²SCAN closes."}, "notes": ["Charges from +3 to +1 were calculated, in a supercell of 48 atoms whose images lie 12.6 Å apart. There, at one mean-value k-point, away from Γ, VASP relaxed eight defect structures with PBEsol, and then, with r²SCAN+rVV10, the best at each charge that the defect held. A relaxation stops, often at its first step in the second functional, once it is predicted to gain under 4 meV more in the first or 8 meV in the second, and that gain is counted. One that runs out of steps may have up to 50 meV left. The size correction (after Kumagai and Oba) uses a static permittivity of 9.7 to 19.0 by axis, from our DFT code's perturbation theory with r²SCAN. That functional gives this crystal a direct gap of only 0.08 eV, so the permittivity is a rough one, from a coarse k-mesh that avoids the points of high symmetry.", "The remaining notes are on the crystal's structure and ground state.", "A real form can lie above another if it is made at high pressure or temperature. DFT can also misrank two forms, as r²SCAN puts rutile above anatase, and hcp Co above bcc."], "caution": "Some of these results are doubtful; see the notes after them.", "structure": {"origin_choice": 2, "cell": {"a": 4.786, "c": 8.218}, "sites": [["K", "2c", 0.25, 0.25, 0.3431], ["Cd", "2a", 0.75, 0.25, 0], ["Sb", "2c", 0.25, 0.25, 0.7877]], "relaxed_in": "r²SCAN+rVV10", "starting_structure": "a calculated one from the Materials Project"}, "values": {"host_band_gap_eV": 0.37, "stable_charges": [1, 0], "further_charges_may_be_stable": true, "transition_levels": [{"charges": "+1/0", "above_valence_band_eV": 0.36, "below_conduction_band_eV": 0.01, "kind": "shallow donor"}], "formation_energy_with_fermi_level_at_valence_band_top_eV": {"+1": 0.91, "0": 1.27}, "formation_energy_with_fermi_level_in_mid_gap_eV": 1.1, "growth_for_these_energies": {"favours_the_defect": "most", "chemical_potentials_from_elements_at_0_K_eV": {"Sb": 0.0, "Cd": -0.38}, "in_equilibrium_with": ["solid KSb₂ from the Materials Project"]}, "opposite_growth": {"chemical_potentials_from_elements_at_0_K_eV": {"Sb": -1.04, "Cd": -0.05}, "in_equilibrium_with": ["solid KCd₁₃ from the Materials Project", "solid K₁₁Cd₂Sb₅ from the Materials Project"], "adds_to_formation_energy_eV": 1.37}}, "ground_state": {"method": "r²SCAN+rVV10", "program": "our DFT code", "energy_above_hull_meV_per_atom": 6, "magnetic_order": "none"}, "notes_on_the_results": {"notes": ["Aligned by the mean electrostatic potential, HSE06's valence-band top lies 0.12 eV below r²SCAN+rVV10's, and its conduction-band bottom 0.22 eV above r²SCAN+rVV10's, whose gap is 0.04 eV with the supercell's settings. Since its bands meet or nearly do, r²SCAN+rVV10's edges needn't be the same states as HSE06's, so whatever rests on them is rough. Spin–orbit coupling is left out, and may narrow that gap by up to a few tenths of an eV. Unless it is said below, a deep level stays put while those edges move, so its depth changes by that edge's shift.", "The level (+1/0) is shallow: no supercell had that charge, and a hydrogen-like model with a calculated band mass of 0.19 free-electron masses binds it by roughly 0.011 eV.", "At a charge of +1, it has 4 Sb at 3.02 Å and 4 Cd at 3.48 Å, where Cd had 4 Sb at 2.96 Å and 4 Cd at 3.38 Å.", "No run was made at a charge of 0, so a deeper state there isn't ruled out. No run was made at a negative charge, since the search stops where PBEsol shows no level of the defect's own for more electrons, so such a state isn't ruled out.", "With the Fermi level at the valence-band top, the formation energy is 2.01 eV at a charge of +3. By these runs that charge is never stable, and in a larger cell the defect may not keep it.", "With so narrow a gap in r²SCAN the bands are far from parabolic, so the band mass is rough, and so is a shallow level's depth. Only the nearest neighbours are listed, so longer bonds may be left out.", "The remaining notes are on the crystal's structure and ground state.", "The crystal lies 6 meV per atom above another structure of this formula, one built by analogy with a form of NaCdSb, in space group Pnma.", "In r²SCAN+rVV10, a gap as narrow as this crystal's is often half the real one, or less."]}, "run_times": {"this_property": ["Our DFT code, r²SCAN single point, 2 runs (6 atoms): 9 s (75 k-points) and 17 s (486 k-points) on 4 vCPUs.", "Our DFT code, r²SCAN single point with band energies, 4 runs (6 atoms, 256 k-points): from 11 s (bands at 4 k-points) to 20 s (bands at 126 k-points) on 4 vCPUs (AMD EPYC), summing to 58 s.", "Our DFT code, HSE06 single point with band energies, 6 runs (6 atoms, 72 k-points): from 50 s (bands at 3 k-points) to 77 s (bands at 6 k-points) on 16 vCPUs (AMD EPYC), summing to 6.1 min.", "Our DFT code, r²SCAN single point with band energies (6 atoms, 108 k-points, bands at 4 k-points): 6 s on 4 vCPUs (AMD EPYC).", "Our DFT code, r²SCAN DFPT permittivity and Born charges with their ground state (6 atoms, 75 k-points): 4.0 min on 4 vCPUs (AMD EPYC).", "Our DFT code, r²SCAN DFPT Γ-point phonons with their ground state (6 atoms, 75 k-points): 8.1 min on 4 vCPUs (AMD EPYC).", "pydefect, finite-size charge corrections, 10 runs: 2 s each on 4 vCPUs, summing to 20 s.", "Its runs, timed or not, include those on the perfect crystal, and any on an element, but not those behind its hull of competing phases."]}}